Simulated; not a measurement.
{"series": "Crystals of Hf with 2 ligands bound by 1 C, 1 ligand bound by 2 N, 1 ligand bound by 5 C", "what_changes": "the ligands, or the crystal's form", "about": "These values are gathered from the members' own records, and the series may have further members that aren't given here. A pair of members is compared in the methods that have both. The methods disagree on it if two put it in opposite orders, each by more than any stated margin, and it's otherwise too close to tell if one is within that margin. Signs are counted likewise. A percentage is null where the mean size is within the margin. Agreement between methods doesn't show that they're right.", "quantities": [{"quantity": "the static energy of sublimation, in kJ/mol", "methods_and_checks": ["Plane-wave PAW DFT in VASP 6.6.1, at 520 eV, without spin–orbit coupling. rev-vdW-DF2 relaxed the crystal, with its cell and in its starting symmetry unless a mode at Γ proved clearly unstable, and the free molecule. r²SCAN-D4, r²SCAN+rVV10 and, in all but the dearest crystals, PBE0-D4 are single points on those structures. The compound is taken to stay this crystal and to evaporate whole: melting, other crystal forms, the loss of a ligand and decomposition weren't calculated, so a value doesn't show that it can be sublimed. In a check against measurements, rev-vdW-DF2 met our marks for enthalpies and temperatures, but missed our mark for changes between like compounds. They're mostly halides, carbonyls, cyclopentadienyls and β-diketonates, with no amide or alkoxide. Some vibrations, single points and gases' shapes were redone after its first scores. On 69 measured crystals the enthalpy's mean error was 13% in rev-vdW-DF2, 13% in r²SCAN-D4, 19% in r²SCAN+rVV10 and 11% in PBE0-D4, with biases of +8%, +3%, +17% and +3%. Part of that is the measurements', as two of one compound differ by 13% on average, in the 39 that have several. In rev-vdW-DF2 the change between 92 like pairs was off by 14 kJ/mol (81% of its mean size), with the right sign in 40 of the 53 changes of 10 kJ/mol or more. On 29, the kelvins at which a measured pressure is reached were off by 8%, 12%, 8% and 12%, in that order of methods, and the pressures by a mean 1.0, 1.6, 1.0 and 1.7 powers of ten. For the 16 metal-organics, hypothetical packings included, log10 of the calculated pressure over the measured one averaged +1.2, +1.9, +0.1 and +2.4, and 9 M(acac)3's entropies of sublimation were 12 to 20% too high, which r²SCAN+rVV10's high enthalpies offset. Hypothetical packings were off by 24% in 25 enthalpies and 15% in 6 temperatures, in rev-vdW-DF2. The worst temperature, ZrBr4's, was off by -44%."], "members": [{"member": "Hf(C5Me5)(C6H13N2)(Me)2 (C5Me5 is Cc1c(C)c(C)[c-](C)c1C; C6H13N2 is CCN=C(C)[N-]CC; Me is [CH3-]) in P2_12_12_1, COD 4107301", "rev-vdW-DF2": 122.2, "r²SCAN-D4": 106.0, "r²SCAN+rVV10": 126.1, "PBE0-D4": 99.8}, {"member": "Hf(C5Me5)(C7H15N2)(Me)2 (C5Me5 is Cc1c(C)c(C)[c-](C)c1C; C7H15N2 is CCN=C[N-]C(C)(C)C; Me is [CH3-]) in P2_1/c, hypothetical, packed as its analogue in COD 4063033", "rev-vdW-DF2": 132.1, "r²SCAN-D4": 114.0, "r²SCAN+rVV10": 137.4, "PBE0-D4": 103.9}, {"member": "Hf(C5Me5)(C9H13N2)(Me)2 (C5Me5 is Cc1c(C)c(C)[c-](C)c1C; C9H13N2 is CC(C)(C)N=Cc1ccc[n-]1; Me is [CH3-]) in P2_1/c, COD 7021333", "rev-vdW-DF2": 136.4, "r²SCAN-D4": 119.1, "r²SCAN+rVV10": 141.8, "PBE0-D4": 112.2}, {"member": "Hf(C11H23N2)(C5Me5)(Me)2 (C11H23N2 is CCN=C([N-]C(C)(C)C)C(C)(C)C; C5Me5 is Cc1c(C)c(C)[c-](C)c1C; Me is [CH3-]) in P2_1/c, hypothetical, packed as its analogue in COD 4063034", "rev-vdW-DF2": 136.5, "r²SCAN-D4": 116.1, "r²SCAN+rVV10": 139.9, "PBE0-D4": 108.0}], "agreement": {"margin": 2.0, "all methods": {"on_each_member's_sign": {"agree": 4, "disagree": 0}, "on_each_pair's_order": {"agree": 5, "disagree": 0, "too_close_to_tell": 1}}, "r²SCAN-D4 against rev-vdW-DF2": {"on_each_member's_sign": {"agree": 4, "disagree": 0}, "on_each_pair's_order": {"agree": 5, "disagree": 0, "too_close_to_tell": 1}, "mean_difference": -18.0, "mean_absolute_difference_as_percent_of_the_mean_size": 13.7, "mean_absolute_difference_in_changes_between_members_as_percent_of_their_mean_size": 28.4}, "r²SCAN+rVV10 against rev-vdW-DF2": {"on_each_member's_sign": {"agree": 4, "disagree": 0}, "on_each_pair's_order": {"agree": 5, "disagree": 0, "too_close_to_tell": 1}, "mean_difference": 4.5, "mean_absolute_difference_as_percent_of_the_mean_size": 3.4, "mean_absolute_difference_in_changes_between_members_as_percent_of_their_mean_size": 15.7}, "PBE0-D4 against rev-vdW-DF2": {"on_each_member's_sign": {"agree": 4, "disagree": 0}, "on_each_pair's_order": {"agree": 5, "disagree": 0, "too_close_to_tell": 1}, "mean_difference": -25.8, "mean_absolute_difference_as_percent_of_the_mean_size": 19.6, "mean_absolute_difference_in_changes_between_members_as_percent_of_their_mean_size": 47.2}}}]}